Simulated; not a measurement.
{"formula": "Na2BaCeSe4", "space_group": "P2/m", "property": "electric field gradients and quadrupole couplings", "method": {"name": "r²SCAN+rVV10", "program": "dft", "known_error": "In our tests on 74 crystals, 83 quadrupole couplings of various elements lay typically 10% from the measured ones, and within 25% four times in five, though small ones can be far off."}, "notes": ["The gradients are for atoms at rest. Vzz is the tensor's principal value of largest size. A coupling is the size of eQVzz/h, for the isotope's tabulated quadrupole moment Q (Stone, IAEA, INDC(NDS)-0833, 2021). A site's number counts its element's sites in the structure's order.", "Spin–orbit coupling is left out, which can move the gradients at and beside Ce. In our tests it moved some heavy elements' by next to nothing, and Bi's in Bi₂Se₃ by over half.", "The remaining notes are on the crystal's structure and ground state.", "r²SCAN leaves the 4f electron of trivalent Ce at the Fermi level, which can make an insulator a metal. A partly filled 4f shell has several states in r²SCAN, and a calculation can end in one that is up to 0.1 eV per atom above the lowest."], "caution": "Some of these results are doubtful; see the notes after them.", "values": {"sites": {"Na1": {"Vzz_1e21_V_per_m2": 0.36, "asymmetry": 0.58, "Vzz_axis": "at 78° to its shortest bond (to Se)", "isotope": "23Na", "quadrupole_coupling_size_MHz": 0.916, "highest_NQR_line_MHz": 0.484}, "Na2": {"Vzz_1e21_V_per_m2": 0.24, "asymmetry": 0.57, "Vzz_axis": "along c", "isotope": "23Na", "quadrupole_coupling_size_MHz": 0.594, "highest_NQR_line_MHz": 0.313}, "Ba": {"Vzz_1e21_V_per_m2": -6.87, "asymmetry": 0.93, "isotope": "137Ba", "quadrupole_coupling_size_MHz": 39.2, "highest_NQR_line_MHz": 22.2}, "Ce": {"Vzz_1e21_V_per_m2": null}, "Se1": {"Vzz_1e21_V_per_m2": 4.49, "asymmetry": 0.5}, "Se2": {"Vzz_1e21_V_per_m2": -6.71, "asymmetry": 0.01}}}, "structure": {"cell": {"a": 7.253, "b": 4.373, "c": 7.756, "beta": 110.69}, "sites": [["Na", "1a", 0, 0, 0], ["Na", "1f", 0, 0.5, 0.5], ["Ba", "1e", 0.5, 0.5, 0], ["Ce", "1g", 0.5, 0, 0.5], ["Se", "2m", 0.2571, 0, 0.7139], ["Se", "2n", 0.2615, 0.5, 0.2772]], "relaxed_in": "r²SCAN+rVV10", "starting_structure": "a calculated one from the Alexandria database"}, "ground_state": {"method": "r²SCAN+rVV10", "program": "dft", "energy_above_hull_meV_per_atom": 62, "magnetic_order": "none"}, "notes_on_the_results": {"notes": ["In 10²¹ V/m², Vzz comes out as −9.68 (asymmetry 0.77) at Ce. That isn't given as a value, since the f shell may be partly filled, and this calculation can't be relied on for which of its orbitals are filled.", "Where the asymmetry is near 1, Vzz's sign and axis say little.", "The remaining notes are on the crystal's structure and ground state.", "At its size, the gap in r²SCAN+rVV10 is typically 20 to 40% too narrow, by our tests, and can be under half the real one.", "Its Ce comes out tetravalent, with no moment, which is doubtful in a compound without N, O, F or Cl: in our tests Ce was trivalent in all 30 such compounds that had a gap and a measured structure, though most of their formulas ask for that. So the real crystal, if it exists, may have moments on Ce, and then a narrower gap or none, whatever the method's usual error."]}, "run_times": {"this_property": ["r²SCAN+rVV10 single point with electric field gradients (8 atoms, 168 k-points): 87 s on 4 vCPUs (Intel Xeon)."]}}